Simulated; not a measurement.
{"formula": "Ba2GaTiSe5", "space_group": "Cmc2_1", "property": "Bader charges", "method": {"name": "r²SCAN+rVV10, with Bader's analysis of the density", "program": "our DFT code", "known_error": "In our tests on over 100 crystals, our DFT code's and VASP's mean charges of an element differed by 0.01 e in the median, and by about 0.3 e at most, in perchlorates, where our DFT code's match a calculation with all the electrons."}, "notes": ["Sites are numbered by element in the order of the structure's list, and are given only where an element's atoms differ by 0.05 e or more.", "A Bader charge is not an oxidation state: in a salt it's usually smaller, and in an alloy it also counts how the atoms share the space.", "Our own script averages the atoms' charges, and gives any maximum of the density on a bond between two like atoms of a non-metal or metalloid to those atoms.", "The remaining notes are on the crystal's structure and ground state.", "Without a U, the gap in r²SCAN+rVV10 of a compound with moments on an open d shell can be several times too narrow.", "r²SCAN+rVV10 can choose the wrong magnetic order, or give one to a crystal that really has none."], "caution": "The crystal's structure or ground state is in some doubt; see the notes after the results.", "structure": {"cell": {"a": 4.115, "b": 18.418, "c": 12.987}, "sites": [["Ba", "4a", 0, 0.1229, 0], ["Ba", "4a", 0, 0.1341, 0.3788], ["Ga", "4a", 0, 0.4381, 0.2563], ["Ti", "4a", 0, 0.2104, 0.6682], ["Se", "4a", 0, 0.054, 0.6502], ["Se", "4a", 0, 0.2957, 0.0424], ["Se", "4a", 0, 0.3104, 0.3091], ["Se", "4a", 0, 0.3442, 0.6861], ["Se", "4a", 0, 0.5012, 0.4137]], "relaxed_in": "r²SCAN+rVV10", "starting_structure": "a calculated one from the Alexandria database"}, "values": {"mean_charges_e": {"Ba": 1.44, "Ga": 1.05, "Ti": 1.6, "Se": -1.11}, "charges_of_unlike_sites_e": {"Se1": -0.9, "Se2": -1.21, "Se3": -1.15, "Se4": -1.21, "Se5": -1.08}, "mean_basin_volumes_Å3": {"Ba": 26.3, "Ga": 14.5, "Ti": 11.5, "Se": 33.5}}, "ground_state": {"method": "r²SCAN+rVV10", "program": "our DFT code", "energy_above_hull_meV_per_atom": 27, "magnetic_order": "antiferromagnetic", "kind_of_order_is_decided_in_this_method": false}, "notes_on_the_results": {"notes": ["The remaining notes are on the crystal's structure and ground state.", "The magnetic order is undecided, since the lowest states are too close to rank with confidence."]}, "run_times": {"this_property": ["Our DFT code, r²SCAN+rVV10 single point with Bader charges (18 atoms, 80 k-points, spin-polarised): 2.1 min on 16 vCPUs (AMD EPYC)."]}}